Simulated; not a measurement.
{"formula": "ScCuB", "space_group": "Cmcm", "property": "optical response and colour of a metal", "method": {"name": "r²SCAN", "program": "dft", "known_error": "In our tests on 21 metals, its reflectance near 633 nm missed the measured one by 4 percentage points in the median, but by 19 to 28 in copper, TiN and AuAl₂, and in an earlier test by 38 in VN."}, "notes": ["The spectrum is that of independent particles, without local fields or spin–orbit coupling. The free electrons' damping isn't calculated, but taken as 0.1 eV. The transitions between bands are smeared by 0.1 eV, and their lifetimes, which would smooth peaks and dips, are left out.", "A reflectance is a flat surface's at normal incidence, and the colour is that of its mirror reflection in daylight. They and ε are means over polarisations. The film is free-standing and has that mean ε, and the sunlight is AM1.5G. The sphere is far smaller than the wavelength, and a value for a range is a mean over photon energy.", "r²SCAN puts the filled d bands of Cu too high, so any transitions from them begin too low, in a true metal by some tenths of an eV.", "The lowest plasmon is taken as the first energy at which ε₁ rises through zero with an ε₂ under 2, or under 5 if that zero is sharp. The strongest peak of energy loss can lie far higher. Over 8 eV ε₁ often grazes zero, so the plasmon can be many eV wide, and another zero could have counted. Its energy hasn't been tested against measurement."], "values": {"unscreened_plasma_energy_of_free_electrons_eV": 4.11, "least_unscreened_plasma_energy_over_polarisations_eV": 1.93, "polarisation_of_plasmon_and_onset": "along c", "lowest_plasmon_eV": 16.5, "interband_onset_eV": null, "reflectance_percent": {"450 nm": 46, "550 nm": 45, "633 nm": 47, "650 nm": 47}, "permittivity_at_633_nm": {"ε1": 8.7, "ε2": 17}, "interband_ε2": {"0.5 eV": 15, "0.75 eV": 9.3, "1 eV": 6.6, "1.25 eV": 9.6, "1.5 eV": 14, "2 eV": 17, "3 eV": 16, "5 eV": 8.3}, "colour_CIELAB": {"L*": 74, "a*": 2, "b*": 0, "C*": 2}, "sunlight_absorbed_by_an_opaque_piece_percent": 52, "daylight_through_a_10_nm_film_percent": 26, "width_of_hyperbolic_range_eV": 0.11, "absorption_of_a_small_sphere_in_water_um2_per_um3": {"400 to 700 nm": 13, "700 to 1350 nm": 6.4}, "mean_interband_ε2_from_800_to_2500_nm": 9.9}, "structure": {"cell": {"a": 3.439, "b": 13.923, "c": 3.13}, "sites": [["Sc", "4c", 0, 0.0996, 0.25], ["Cu", "4c", 0, 0.2951, 0.25], ["B", "4c", 0, 0.4701, 0.25]], "relaxed_in": "r²SCAN", "starting_structure": "a calculated one from the Alexandria database"}, "ground_state": {"method": "r²SCAN", "program": "dft", "energy_above_hull_meV_per_atom": 68, "magnetic_order": "none"}, "notes_on_the_results": {"notes": ["The free electrons' plasma energy is 4.11 eV (4.7 along a, 1.9 along b and 5.0 along c). The plasmon is given for light polarised along c, where the crystal conducts best. That polarisation's ε₁ first rises through zero at 1.22 eV, but with an ε₂ of 7.5 that is too damped to count as a plasmon. The lowest zero that is sharp, or has little loss, is the plasmon at 16.50 eV.", "Up to 8 eV, the mean ε₂ of the transitions between bands has a local peak of 17 at 2.0 eV. For light polarised along c, the ε₂ of the transitions between bands is already over 1 at 0.3 eV, the lowest energy that is looked at, so no onset is given. A clear window, in which it stays under 1 just above the plasmon, is looked for only where the plasmon lies under 5 eV.", "At 633 nm, depending on the polarisation, it reflects 45% along a, 51% along b and 44% along c, a contrast of 7 points.", "Between 0.5 and 5 eV, a small sphere of it in water absorbs with its most prominent peak at 4.08 eV, where its cross-section for each volume is 52 μm² per μm³ and ε is −1.8 + 7.0i for the polarisation that absorbs most. The sphere's plasmon needs ε₁ near −3.5 and a small ε₂.", "From 0.90 eV to 1.01 eV the crystal is hyperbolic: ε₁ is negative for one polarisation and positive for another, and in both larger in size than ε₂. The loss matters least at 0.96 eV, where ε is −1.5 + 9.5i along a, 10 + 7.3i along b and −11 + 8.3i along c. Its lower end is set by the positive ε₁, and just beyond it ε is 7.9 + 8.5i along b. Its upper end is set by the negative ε₁, and just beyond it ε is −7.8 + 7.8i along c."]}, "run_times": {"this_property": ["r²SCAN single point with independent-particle optics (6 atoms, 880 k-points, 440-point k-mesh for the optics, 69 bands, k·p interpolation between the k-points): 38 s on 4 vCPUs (AMD EPYC)."]}}